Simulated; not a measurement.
{"formula": "PrGa3(BO3)4", "space_group": "R32", "property": "refractive index and optical absorption", "method": {"name": "r²SCAN by independent particles, moved to HSE06's gap, without excitons, local fields, phonons or spin–orbit coupling", "program": "our DFT code", "known_error": "We have no test with 4f electrons held in the core, and in our tests on 54 other crystals with direct gaps over 1.2 eV, it missed the refractive index measured below the gap by 3% on average."}, "notes": ["The 4f electrons of Pr are held in the core, so every transition from or to them is missing, and the real crystal can absorb light below these onsets.", "The onsets share the error of HSE06's gap. In our tests on 19 crystals other than halides to which it gave over 6 eV, HSE06 missed the measured gap, mostly an edge of absorption, by 0.65 eV on average, and was usually too narrow.", "The remaining notes are on the crystal's structure and ground state.", "Pr is calculated as trivalent, with its 4f electrons held in the core, so their moment and levels are left out. Its PAW file is pslibrary's, regenerated with an added f projector that was set by agreement with VASP.", "Pr's filled 4f level can really lie above the anions' bands, and narrow the gap greatly.", "The gap in r²SCAN is usually too narrow, unless a real 4f level lies inside it."], "values": {"refractive_index_at_long_wavelengths": 1.78, "electronic_permittivity": 3.18, "refractive_index_at_589_nm": 1.8, "refractive_index_at_589_nm_by_polarisation": {"across c": 1.82, "along c": 1.76}, "birefringence_at_long_wavelengths": 0.062, "birefringence_at_589_nm": 0.064, "abbe_number": 65, "onset_of_direct_absorption_at_1_per_μm_eV": 6.97, "onset_above_band_gap_eV": 0.37, "onset_of_direct_absorption_at_10_per_μm_eV": 7.67, "direct_absorption_at_589_nm_per_μm": 0, "efficiency_of_an_ideal_solar_cell_0.5_μm_thick_by_direct_absorption_percent": 0.0}, "structure": {"cell": {"a": 9.519, "c": 7.531}, "sites": [["Pr", "3a", 0, 0, 0], ["Ga", "9d", 0.5525, 0, 0], ["B", "3b", 0, 0, 0.5], ["B", "9e", 0.444, 0, 0.5], ["O", "9e", 0.5897, 0, 0.5], ["O", "9e", 0.8544, 0, 0.5], ["O", "18f", 0.0285, 0.2168, 0.1891]], "relaxed_in": "r²SCAN", "starting_structure": "a calculated one from the Alexandria database"}, "ground_state": {"method": "r²SCAN", "program": "our DFT code", "energy_above_hull_meV_per_atom": 7, "magnetic_order_without_4f_moments": "none"}, "notes_on_the_results": {"notes": ["Every transition is moved up by 1.19 eV, which makes the least direct gap 6.77 eV, as in HSE06. The band gap in HSE06 is 6.60 eV, and without phonons nothing is absorbed between the two.", "The transition across r²SCAN's least direct gap, at Γ, is weak: its Kane energy 2|p|²/m is 0.04 eV, as a mean over polarisations (0.00 across c and 0.13 along c). The first transition at that point whose mean Kane energy is 1 eV or more lies 0.20 eV higher.", "Some polarisation reaches 1 per μm at 6.96 eV, and at 7.42 eV all of them do, a spread of 0.46 eV. By axis, it is first reached at 6.96 eV across c and 7.42 eV along c.", "Up to 14 eV, the mean ε₂, smoothed by 0.1 eV, has peaks of 3.4 at 8.8 eV and 4.3 at 10.3 eV."]}, "run_times": {"this_property": ["Our DFT code, HSE06 single point with band energies (20 atoms, 3×3×3 k-mesh, bands at 5 k-points): 47 s on 16 vCPUs (AMD EPYC).", "Our DFT code, r²SCAN single point with independent-particle optics (20 atoms, 100 k-points, 124 bands, k·p interpolation between the k-points): 33 s on 4 vCPUs (AMD EPYC).", "Our DFT code, r²SCAN single point with independent-particle optics (20 atoms, 100 k-points, 1 k-point for the optics, 41 empty bands): 12 s on 4 vCPUs (AMD EPYC).", "Together these used 16 vCPU-minutes."]}}